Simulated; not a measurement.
{"formula": "Na2Pd(NO2)4", "space_group": "Pna2_1", "property": "spin–orbit splittings at the band edges", "method": {"name": "r²SCAN with spin–orbit coupling", "program": "dft", "known_error": "In our tests on 11 semiconductors with no atom heavier than tellurium, r²SCAN's split-off energies were typically 5% under the measured ones (in Carrier and Wei, arXiv:cond-mat/0403409), while its gaps are usually too narrow, and its spin splittings have had only one test against measurement (Sakano et al., arXiv:1205.3005)."}, "notes": ["The bands, and so the gap, were made self-consistent with spin–orbit coupling, with no atom moved.", "Coordinates of k are in the reciprocal axes of the conventional cell.", "The remaining notes are on the crystal's structure and ground state.", "In our tests on compounds of Rh, Ir, Pd, Pt or Au with oxygen or a halogen, the gap in r²SCAN was typically 30 to 50% narrower than HSE06's, which may itself be too wide."], "structure": {"cell": {"a": 15.305, "b": 4.569, "c": 11.223}, "sites": [["Na", "4a", 0.0849, 0.2259, 0], ["Na", "4a", 0.1668, 0.7316, 0.3489], ["Pd", "4a", 0.1243, 0.5002, 0.6741], ["N", "4a", 0.0018, 0.4181, 0.7342], ["N", "4a", 0.1021, 0.217, 0.5355], ["N", "4a", 0.1472, 0.7784, 0.814], ["N", "4a", 0.2466, 0.5902, 0.6155], ["O", "4a", 0.0085, 0.7186, 0.3285], ["O", "4a", 0.0561, 0.0001, 0.5551], ["O", "4a", 0.0629, 0.5046, 0.177], ["O", "4a", 0.1155, 0.7348, 0.914], ["O", "4a", 0.1375, 0.2478, 0.4369], ["O", "4a", 0.1904, 1.0021, 0.7949], ["O", "4a", 0.1885, 0.0057, 0.1708], ["O", "4a", 0.2436, 0.2437, 0.0256]], "relaxed_in": "r²SCAN", "starting_structure": "a measured one from the Crystallography Open Database"}, "values": {"r²SCAN_gap_without_the_coupling_eV": 2.25, "r²SCAN_gap_with_the_coupling_eV": 2.24, "valence_top_at": "near k = (0.17, 0.5, 0.5)", "conduction_bottom_at": "Γ", "valence_spin_splitting_meV": 0, "conduction_spin_splitting_meV": 0, "conduction_spin_splitting_coefficient_α_eV_Å": "under 0.05"}, "ground_state": {"method": "r²SCAN", "program": "dft", "energy_above_hull_meV_per_atom": 88, "magnetic_order": "none"}, "notes_on_the_results": {"notes": ["Without the coupling, neither edge is a threefold level that lies clear of the other bands, so no split-off energy is given.", "Spins at the valence edge: the band's two branches lie within 1 meV of each other. At the zone-boundary point k = (0, 0.5, 0.5) the level is fourfold, or nearly, so no one linear coefficient describes it.", "Spins at the conduction edge: the band's two branches lie within 1 meV of each other. Near Γ they have no splitting that is linear in k, or one with a coefficient under 0.05 eV Å."]}, "run_times": {"this_property": ["r²SCAN+SOC single point with band energies (60 atoms, 12 k-points, with a search for the band edges over many further k-points): 16 min on 16 vCPUs (Intel Xeon)."]}}